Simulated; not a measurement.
{"formula": "MgZnW2N4", "space_group": "P-3m1", "property": "Bader charges", "method": {"name": "r²SCAN, with Bader's analysis of the density", "program": "our DFT code", "known_error": "In our tests on over 100 crystals, our DFT code's and VASP's mean charges of an element differed by 0.01 e in the median, and by about 0.3 e at most, in perchlorates, where our DFT code's match a calculation with all the electrons."}, "notes": ["Sites are numbered by element in the order of the structure's list, and are given only where an element's atoms differ by 0.05 e or more.", "A Bader charge is not an oxidation state: in a salt it's usually smaller, and in an alloy it also counts how the atoms share the space.", "Our own script averages the atoms' charges, and gives any maximum of the density on a bond between two like atoms of a non-metal or metalloid to those atoms.", "The values leave out spin–orbit coupling."], "structure": {"cell": {"a": 2.907, "c": 10.664}, "sites": [["Mg", "1a", 0, 0, 0], ["Zn", "1b", 0, 0, 0.5], ["W", "2d", "1/3", "2/3", 0.2475], ["N", "2d", "1/3", "2/3", 0.6306], ["N", "2d", "1/3", "2/3", 0.874]], "relaxed_in": "r²SCAN", "starting_structure": "a calculated one from the Open Quantum Materials Database"}, "values": {"mean_charges_e": {"Mg": 1.73, "Zn": 1.26, "W": 1.86, "N": -1.68}, "charges_of_unlike_sites_e": {"N1": -1.56, "N2": -1.79}, "mean_basin_volumes_Å3": {"Mg": 4.4, "Zn": 8.3, "W": 10.8, "N": 10.9}}, "ground_state": {"method": "r²SCAN", "program": "our DFT code", "energy_above_hull_meV_per_atom": 17, "magnetic_order": "none"}, "notes_on_the_results": {"notes": ["The remaining notes are on the crystal's structure and ground state.", "At its size, the gap in r²SCAN is typically 20 to 40% too narrow, by our tests, and can be under half the real one."]}, "run_times": {"this_property": ["Our DFT code, r²SCAN single point with Bader charges (8 atoms, 676 k-points): 15 s on 4 vCPUs (AMD EPYC)."]}}